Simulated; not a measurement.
{"formula": "Y2SnGe2", "space_group": "P4/mbm", "property": "Bader charges", "method": {"name": "r²SCAN, with Bader's analysis of the density", "program": "our DFT code", "known_error": "In our tests on over 100 crystals, our DFT code's and VASP's mean charges of an element differed by 0.01 e in the median, and by about 0.3 e at most, in perchlorates, where our DFT code's match a calculation with all the electrons."}, "notes": ["A Bader charge is not an oxidation state: in a salt it's usually smaller, and in an alloy it also counts how the atoms share the space.", "Our own script averages the atoms' charges, and gives any maximum of the density on a bond between two like atoms of a non-metal or metalloid to those atoms.", "Electrons between the atoms, as in an electride, count as an atom's unless the density has a maximum there.", "The values leave out spin–orbit coupling."], "structure": {"cell": {"a": 7.439, "c": 4.201}, "sites": [["Y", "4g", 0.1797, 0.6797, 0], ["Sn", "2b", 0, 0, 0.5], ["Ge", "4h", 0.3801, 0.8801, 0.5]], "relaxed_in": "r²SCAN", "starting_structure": "a calculated one from the Alexandria database"}, "values": {"mean_charges_e": {"Y": 1.6, "Sn": -0.56, "Ge": -1.33}, "mean_basin_volumes_Å3": {"Y": 16.8, "Sn": 30.1, "Ge": 26.2}}, "ground_state": {"method": "r²SCAN", "program": "our DFT code", "energy_above_hull_meV_per_atom": 27, "magnetic_order": "none"}, "run_times": {"this_property": ["Our DFT code, r²SCAN single point with Bader charges (10 atoms, 384 k-points): 25 s on 4 vCPUs (AMD EPYC)."]}}